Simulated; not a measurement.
{"step": "COH* → CO* + H*", "face": "ScSi(010)", "about": "Part of a network of reactions for the thermal atomic layer deposition of ScSi on itself. The slab was cut from the crystal at rev-vdW-DF2's lattice (a = 3.975, b = 9.870, c = 3.658 Å), and is 7.6 Å thick, with its lowest 50% of atoms held and Sc and Si outermost. In rev-vdW-DF2 it had the lowest surface energy of 26 endings of 9 low-index faces that aren't polar, each in its smallest cell, at chemical potentials midway between those of the film's equilibria with its two neighbouring solids. In rev-vdW-DF2's tests of this slab with Cl, CO and an adatom, a finer k-mesh than the energies' moved an energy of adsorption by up to 0.01 eV (0.6%), a wider cell (where the site was the same) by 0.007 eV (0.3%), and more held layers by 0.02 eV (1.1%), where the percentages are of those energies' mean size. Its low work function can bring the program's warning of density in the vacuum, but 7.5 Å more vacuum moved the energies of HN(CH₃)₂, CH₃ and Br by at most 0.001 eV (0.1% of their binding).", "method": "Plane-wave PAW DFT in our DFT code. rev-vdW-DF2 made the structures and vibrations, from starts that learned potentials proposed, and r²SCAN+rVV10, optB88-vdW and RPBE are single points on those structures. optB88-vdW is close kin to rev-vdW-DF2, so their agreement shows little, and RPBE has no dispersion, so it binds large fragments too weakly. A star marks what is adsorbed. Each fragment is alone in its cell on a clean face, where a film that grows is crowded and rough. Energies are electronic, with no zero-point energy unless they say so. The slab is Sc32Si32, with its lowest 32 atoms held, in a cell of 1.16 nm² by 22.5 Å, with a dipole correction. Its k-mesh is 2×2 shifted for structures and 3×3 for energies, which are extrapolated from a Gaussian smearing of 0.2 eV. Each energy had a search for lower electronic states. rev-vdW-DF2's also tested for a magnet, and the other methods have spin only where it found one. Wavenumbers are with the slab held still, so by the reduced mass the stretch of a bond to one of its atoms is too low, by up to about half where that atom is much the lighter. Reactants and products are each at their lowest found, and apart, from runs that aren't among those timed here. Atoms count as bonded within 1.22 times the sum of their covalent radii plus 0.1 Å, and hollows of different stacking aren't told apart.", "search": "The learned potential PET-MAD began 18 scans and 40 guesses with the bonds half made, and refined the lowest, which it also tried at 24 other places. Another learned potential climbed from 32 copies of the lowest tops. DFT tried 2 of the lowest paths, and a lower one may exist. Moves between sites and conformers are taken to be faster than the step. One calculator jumped between all these structures, which is the likely cause of any warning on its trajectory's energy.", "known_errors": ["Against 15 barriers of small molecules on Ru, Rh, Ir and NiAl, derived from measurements (three are those of functionals that match molecular beams, one of them RPBE), the mean absolute error was 0.41 eV (46% of the mean size) in rev-vdW-DF2, 0.50 (55%) in r²SCAN+rVV10, 0.35 (39%) in optB88-vdW and 0.16 (18%) in RPBE. On average rev-vdW-DF2 put the 7 from the gas 0.56 eV (77%) too low, the 5 splittings on the surface 0.29 eV (31%) too low and the 3 recombinations 0.28 eV (22%) too high. In rev-vdW-DF2, 29 differences between them of over 0.2 eV (0.87 on average) were 58% off, and 86% had the right sign. So rev-vdW-DF2 missed our pass mark (0.2 eV and 25%, with differences under 50% off and 85% right in sign). RPBE met it. Trends between faces are barely tested. No measured case had a halogen, a precursor or a large ligand, or was on Mo or a silicide.", "A random 162 steps were searched again on PET-MAD alone, about three times as hard and from another seed. In rev-vdW-DF2 its top was over 0.1 eV lower (about 14% of a typical barrier) in 24, and that much higher in 11. Only 10 of the lower ones were converged saddles that lead to the products, and those were at most 0.5 eV lower.", "As a test of the program alone, VASP made r²SCAN+rVV10 single points on the same structures for 1099 steps of smaller fragments without spin. Its barriers differed from our DFT code's by a mean 0.004 eV (0.6% of their mean size), and by at most 0.03."], "outcome": "The top is a saddle that was converged on DFT's forces, with a negative curvature along its mode. DFT relaxations from its two sides gave the structures before and after it. Those could stop at 0.05 eV/Å, so either may be a shelf and no true minimum.", "top_above_the_reactants_eV": {"rev-vdW-DF2": 0.51, "r²SCAN+rVV10": 0.62, "optB88-vdW": 0.58, "RPBE": 0.48, "range": "0.14 eV, 26% of their mean size (0.11 eV without RPBE)"}, "reaction_energy_eV": {"rev-vdW-DF2": -1.42, "r²SCAN+rVV10": -1.42, "optB88-vdW": -1.46, "RPBE": -1.55, "range": "0.13 eV, 9% of their mean size (0.04 eV without RPBE)", "signs": "agree"}, "rates": {"about": "By transition-state theory, at kT/h over the highest in free energy of the top and the two sides, with no tunnelling, diffusion or count of equivalent paths. Where two fragments meet, a constant is per site, and is to be multiplied by both coverages. The adsorbate's atoms vibrate harmonically on a rigid slab, with imaginary modes and those under 50 cm⁻¹ raised to that, which understates the entropy of what is loosely bound.", "°C": [200, 300, 400], "forward": {"rev-vdW-DF2_zero_point_change_to_the_top_eV": -0.15, "rev-vdW-DF2_prefactor_over_the_top_at_300_°C_per_s": "4.5e+12", "log10_rate_constant_per_s": {"rev-vdW-DF2": [8.8, 9.5, 10.0], "r²SCAN+rVV10": [7.6, 8.5, 9.1], "optB88-vdW": [8.0, 8.8, 9.4], "RPBE": [9.2, 9.8, 10.2], "range": [1.6, 1.3, 1.1], "range_without_RPBE": [1.2, 1.0, 0.9]}}, "backward": {"rev-vdW-DF2_zero_point_change_to_the_top_eV": -0.05, "rev-vdW-DF2_prefactor_over_the_top_at_300_°C_per_s": "6.2e+12", "log10_rate_constant_per_s": {"rev-vdW-DF2": [-7.3, -3.7, -1.2], "r²SCAN+rVV10": [-8.5, -4.7, -2.1], "optB88-vdW": [-8.5, -4.8, -2.1], "RPBE": [-8.3, -4.6, -1.9], "range": [1.2, 1.1, 0.9], "range_without_RPBE": [1.2, 1.1, 0.9]}}}, "in_rev-vdW-DF2": {"apart": {"COH*": "C to 2 Sc and 1 Si; O to 2 Sc", "CO*": "C to 2 Sc; O to 1 Sc", "H*": "H to 2 Sc"}, "along_the_path": {"before": {"eV_against_the_top_on_the_structures_mesh": -0.5, "parting_O2–H3_Å": 0.98, "bonded": "C to 2 Sc and 2 Si; O to 1 Sc"}, "top": {"eV_against_the_top_on_the_structures_mesh": 0.0, "parting_O2–H3_Å": 1.21, "bonded": "C to 2 Sc and 1 Si; O to 1 Sc"}, "after": {"eV_against_the_top_on_the_structures_mesh": -1.73, "parting_O2–H3_Å": 2.62, "bonded": "C to 2 Sc; O to 1 Sc; H to 2 Sc"}}, "at_the_top": {"bonds_to_the_slab_Å": {"C1–Sc(s)": [2.06, 2.42], "C1–Si(s)": [2.19], "O2–Sc(s)": [2.22]}, "own_bonds_Å": {"C1–O2": 1.34, "O2–H3": 1.21}, "bader_charge_e": -1.39, "bader_charges_e": {"C1": -0.38, "O2": -1.1, "H3": 0.09}, "work_function_eV": {"clean": 2.93, "with_it": 3.43}, "d_band_centre_of_the_bonded_atoms_when_clean_eV": 1.38, "largest_move_of_a_slab_atom_Å": 0.17, "wavenumbers_cm-1": "1327i 148 230 308 353 451 728 1000 1281", "structure_Å": "C1 0.00 0.00 1.24; O2 -1.00 0.52 1.97; H3 -2.01 -0.02 1.57; Si(s) -1.11 -0.92 -0.42; Sc(s) -1.29 1.73 0.13; Sc(s) 1.51 -0.82 0.10"}}, "run_times": ["a search for a fragment's poses with the learned potential PET-MAD (67 atoms): 146 s on 16 vCPUs (Intel Xeon).", "a search for a step's saddles with the learned potential PET-MAD (67 atoms): 658 s on 16 vCPUs (AMD EPYC).", "rev-vdW-DF2 search for a saddle and its ends in our DFT code, with the learned potential PET-MAD choosing the steps (67 atoms): 634 s on 16 vCPUs (AMD EPYC).", "rev-vdW-DF2 relaxation of a slab in our DFT code (64 atoms): 66 s on 16 vCPUs (Intel Xeon).", "rev-vdW-DF2 single point on a slab in our DFT code, with a search for lower electronic states, 3 runs (64 to 67 atoms): 38 to 448 s each on 16 vCPUs (AMD EPYC, Intel Xeon).", "r²SCAN+rVV10 single point on a slab in our DFT code, with a search for lower electronic states, 2 runs (64 to 67 atoms): 199 to 267 s each on 16 vCPUs (Intel Xeon).", "optB88-vdW single point on a slab in our DFT code, with a search for lower electronic states, 2 runs (64 to 67 atoms): 47 to 59 s each on 16 vCPUs (AMD EPYC).", "RPBE single point on a slab in our DFT code, with a search for lower electronic states, 2 runs (64 to 67 atoms): 60 to 98 s each on 16 vCPUs (Intel Xeon).", "searches for saddles and their ends with a learned potential, and not DFT (67 atoms): 16 s on one shared H100.", "rev-vdW-DF2 force constants of an adsorbate by finite differences in our DFT code (67 atoms): 599 s on 16 vCPUs (Intel Xeon)."]}